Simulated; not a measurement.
{"material": "amorphous SiO₂/largely crystalline HfO₂ with an oxide layer of 50% Mo and 50% Tm", "family": "dipole layers between amorphous silica and largely crystalline hafnia", "design": {"dopant": "Mo", "codopant": "Tm", "share": 50}, "added_cations_1e14_per_cm2": {"Mo": 3.63, "Tm": 3.63}, "method": "Learned potentials made this structure. NEP89 quenched the two films, and PET-MAD relaxed them, and then, with every mass set to 25 u, melted the middle of the stack at 5000 K, held it at 3200 K for 4.5 ps, cooled it to 1400 K in 9 ps and then to 100 K, and relaxed it. r²SCAN in our DFT code at 500 eV (PAW, Γ point, dipole correction) then relaxed it for up to 12 steps, towards 0.12 eV/Å. Atoms tagged 0 stayed where the potentials put them, and those tagged 2 moved as one body. The undoped stacks' and crystalline oxides' values were calculated beforehand in our DFT code, with the same PAW files. A threshold shift is the vacuum step of a blank, which is the same stack with a layer of HfO₂, less this stack's. The learned potential is poor for open 4f shells, so it melted Lu in place of Tm, and only the DFT relaxation tells the two apart. There Tm is trivalent, with its 4f electrons held in the core, so their levels are left out of the gap.", "check_against_measurements": "This method missed its check: for six elements, differences between mean shifts were 0.32 V off, where 0.25 was allowed and predicting no change gives 0.44. That supports a large change's direction, and not its size. The other quantities are unchecked. No measured shift was compared for Mo. No measured shift was compared for Tm.", "limits": "There is no silicon channel, gate metal or fixed charge, and the layer was put at the interface by hand. The potentials have no explicit long-range electrostatics. PET-MAD's energies favour large dipoles more than r²SCAN's do, so it probably exaggerates differences between layers. The slab's free faces can set its gap. The melt's height is fixed by an assumed volume for each oxide, which the added thickness mostly repeats.", "note": "This is one small glass. Its step scatters from glass to glass by 0.6 to 1.2 V, depending on the layer, so only the mean of many is a prediction. A state's shares are as our DFT code divides it among the atoms, and another division would give other shares.", "caution": "Some of these results are doubtful; see the notes after them.", "zero_of_the_shifts": "The blank only adds HfO₂ to HfO₂, which should shift nothing, yet its vacuum step lies 0.26 ± 0.05 V from that of the stack with no layer, for an unknown cause. So the zero of these shifts is unsure by about that much, and those from the blank were mostly more negative than the measured ones. This layer's mean shift is negative from the blank and positive from the stack with no layer, so the calculation doesn't show which way it moves a threshold.", "threshold_shift_of_all_cells_V": {"mean": -0.023, "standard_error": 0.073, "cells": 126, "mean_from_the_stack_with_no_layer": 0.239}, "r2SCAN": {"vacuum_step_hafnia_less_silica_eV": -2.622, "slab_gap_eV": 2.734, "highest_filled_state_shares": {"Si": 0.02, "O": 0.95, "Hf": 0.01, "Tm": 0.01, "Mo": 0.0}, "lowest_empty_state_shares": {"Si": 0.0, "O": 0.4, "Hf": 0.03, "Tm": 0.01, "Mo": 0.56}, "threshold_shift_V": 1.113, "largest_force_left_eV_per_angstrom": 0.091, "dopants": {"Mo": {"effective_coordination_number": 3.76, "oxygen_bond_angstrom": 1.766, "share_of_its_oxygens_on_Si": 0.06, "share_of_its_oxygens_on_Hf": 0.56}, "Tm": {"effective_coordination_number": 5.35, "oxygen_bond_angstrom": 2.199, "share_of_its_oxygens_on_Si": 0.32, "share_of_its_oxygens_on_Hf": 0.5}}, "Si_O_Si_bridges": 44, "oxygens_on_one_Si": 8, "O_O_bonds": 0}, "structure_from_the_learned_potentials": {"cell_angstrom": [10.5, 10.5, 30.0], "elements": "Si O O O O O O Si O Si O O Si O Si Si O O O O O O O Si O Si Si Si O Si O O Si O Si O O O Si Si O O O O O O Si Si O O O O O O Si Si O O O O O Si Si O O O O Si O Si O Si O Hf Hf O Hf Hf Hf O O Hf Hf O O Hf Hf O Hf O O O O O O O Hf O Hf Hf O O O Hf O O O O O O Hf O O Hf O O O Hf O O O Hf O O O Hf O Hf O O O O O O O Hf Hf O Hf Hf O O O O O O O Tm O Mo Mo O Tm O O O O Mo Mo O Tm O O O O O O O Tm O", "tags": "00010101010100010110011010101001110000010110100111100011001011001011111012222121222122121121212221111221221122111111122222211221112121211221211111111111111111111111111111", "positions_angstrom": [[4.192, 7.309, 6.276], [10.113, 2.678, 6.952], [5.676, 0.878, 5.154], [2.232, 2.583, 11.166], [7.445, 2.252, 6.66], [4.945, 6.089, 10.076], [2.158, 2.069, 6.431], [2.695, 9.138, 11.6], [2.629, 6.923, 6.049], [0.133, 0.532, 11.233], [1.363, 6.406, 8.377], [2.638, 7.954, 10.447], [7.486, 5.762, 8.611], [6.693, 7.176, 8.498], [5.198, 10.013, 5.974], [8.13, 0.339, 9.76], [8.448, 8.192, 6.41], [7.732, 5.286, 10.118], [6.856, 6.511, 12.37], [10.499, 6.681, 6.009], [5.989, 3.708, 5.287], [4.626, 3.909, 11.591], [0.434, 6.725, 10.854], [3.377, 1.341, 7.227], [0.338, 7.083, 13.568], [1.363, 6.176, 6.749], [7.511, 7.983, 12.777], [5.959, 2.256, 6.037], [2.861, 8.809, 13.186], [1.162, 3.162, 7.113], [6.44, 9.789, 6.995], [9.207, 5.415, 12.335], [1.758, 6.617, 9.945], [8.907, 7.992, 11.886], [8.837, 1.728, 7.257], [5.156, 6.067, 5.917], [8.263, 9.516, 8.813], [6.666, 4.734, 7.657], [5.213, 7.354, 9.115], [1.582, 2.461, 12.706], [4.788, 8.552, 5.37], [5.547, 3.752, 14.21], [2.585, 5.292, 10.351], [4.737, 2.256, 7.137], [6.59, 0.435, 10.322], [1.644, 3.34, 8.668], [6.424, 5.077, 6.063], [5.651, 9.802, 11.024], [6.446, 9.144, 12.291], [4.068, 10.15, 11.489], [0.225, 1.574, 12.464], [8.926, 6.031, 7.927], [8.643, 1.626, 8.865], [3.774, 10.405, 6.643], [5.674, 3.231, 12.66], [7.682, 5.239, 11.739], [4.245, 7.67, 7.874], [7.83, 5.786, 5.562], [5.322, 8.706, 9.933], [1.404, 4.589, 6.426], [0.177, 3.166, 16.102], [10.011, 6.835, 12.156], [8.938, 6.659, 6.417], [8.978, 0.225, 6.645], [9.092, 0.115, 11.047], [2.813, 1.052, 8.724], [2.618, 1.705, 13.636], [1.888, 2.076, 9.654], [0.537, 1.219, 9.826], [3.986, 5.339, 11.188], [7.118, 3.797, 12.14], [8.029, 9.513, 7.203], [7.754, 9.7, 21.128], [9.524, 1.484, 24.419], [4.276, 9.317, 23.318], [0.777, 7.878, 24.842], [6.025, 1.482, 24.419], [9.619, 5.366, 20.647], [9.524, 6.733, 24.418], [4.536, 9.384, 21.279], [2.526, 8.201, 23.025], [7.774, 9.32, 23.321], [2.525, 6.73, 24.415], [4.2, 6.677, 20.64], [0.772, 5.438, 24.784], [0.775, 4.067, 23.316], [8.009, 8.518, 19.466], [7.77, 5.44, 24.791], [2.568, 2.274, 20.68], [9.88, 9.586, 19.55], [7.776, 2.632, 24.845], [5.479, 9.279, 14.966], [6.025, 2.953, 23.03], [0.976, 7.937, 16.774], [7.776, 7.882, 24.846], [4.274, 7.878, 24.844], [7.774, 4.07, 23.319], [4.002, 6.862, 17.855], [4.235, 8.51, 19.513], [5.881, 0.562, 20.868], [9.141, 4.726, 18.828], [2.525, 2.95, 23.024], [4.273, 2.629, 24.844], [5.922, 2.948, 15.947], [7.77, 0.191, 24.794], [9.513, 0.231, 22.834], [3.658, 4.048, 21.02], [4.19, 6.92, 15.329], [0.777, 2.629, 24.843], [2.52, 0.226, 22.833], [2.49, 5.614, 20.687], [7.752, 4.406, 21.156], [6.191, 7.766, 19.487], [4.324, 0.949, 17.783], [4.319, 1.617, 21.19], [9.089, 7.453, 18.07], [4.573, 1.354, 15.829], [0.776, 9.317, 23.317], [9.524, 8.205, 23.03], [6.02, 0.23, 22.834], [0.772, 0.188, 24.786], [4.275, 4.068, 23.316], [2.522, 5.476, 22.832], [9.007, 1.541, 18.409], [7.611, 1.706, 20.617], [6.025, 6.73, 24.418], [6.019, 5.479, 22.832], [6.304, 6.063, 20.67], [5.807, 2.209, 18.077], [2.304, 8.84, 19.399], [4.275, 0.187, 24.789], [7.425, 3.951, 16.822], [6.026, 8.203, 23.03], [7.448, 1.384, 15.866], [9.513, 5.48, 22.833], [8.03, 5.734, 17.398], [9.408, 0.722, 20.668], [9.525, 2.954, 23.03], [2.525, 1.481, 24.416], [0.634, 8.169, 18.647], [4.275, 5.436, 24.788], [2.358, 4.922, 18.666], [0.849, 4.266, 21.181], [0.672, 6.664, 20.084], [4.25, 9.267, 17.294], [8.226, 6.914, 20.722], [7.487, 9.777, 17.81], [2.515, 6.852, 13.967], [5.548, 1.635, 12.75], [8.466, 0.515, 17.006], [3.197, 5.412, 17.166], [3.667, 6.114, 12.538], [7.451, 3.24, 19.082], [2.863, 1.776, 18.8], [9.395, 5.702, 15.763], [1.254, 9.874, 11.451], [9.683, 10.078, 16.172], [5.171, 8.106, 16.187], [10.167, 4.131, 14.819], [6.641, 7.194, 16.701], [9.8, 7.849, 15.402], [4.401, 4.198, 16.755], [1.022, 3.861, 13.448], [5.29, 10.311, 19.139], [8.006, 8.12, 14.29], [2.052, 5.507, 15.821], [0.671, 1.488, 20.855], [8.812, 3.318, 14.274], [4.223, 0.452, 13.788], [6.512, 5.21, 18.938]]}, "structure_after_r2SCAN": {"cell_angstrom": [10.5, 10.5, 30.0], "elements": "Si O O O O O O Si O Si O O Si O Si Si O O O O O O O Si O Si Si Si O Si O O Si O Si O O O Si Si O O O O O O Si Si O O O O O O Si Si O O O O O Si Si O O O O Si O Si O Si O Hf Hf O Hf Hf Hf O O Hf Hf O O Hf Hf O Hf O O O O O O O Hf O Hf Hf O O O Hf O O O O O O Hf O O Hf O O O Hf O O O Hf O O O Hf O Hf O O O O O O O Hf Hf O Hf Hf O O O O O O O Tm O Mo Mo O Tm O O O O Mo Mo O Tm O O O O O O O Tm O", "tags": "00010101010100010110011010101001110000010110100111100011001011001011111012222121222122121121212221111221221122111111122222211221112121211221211111111111111111111111111111", "positions_angstrom": [[4.192, 7.309, 6.276], [10.113, 2.678, 6.952], [5.676, 0.878, 5.154], [2.252, 2.546, 11.139], [7.445, 2.252, 6.66], [4.932, 6.08, 10.049], [2.158, 2.069, 6.431], [2.67, 9.127, 11.516], [2.629, 6.923, 6.049], [0.112, 0.509, 11.194], [1.363, 6.406, 8.377], [2.632, 7.919, 10.408], [7.486, 5.762, 8.611], [6.693, 7.176, 8.498], [5.198, 10.013, 5.974], [8.118, 0.344, 9.744], [8.448, 8.192, 6.41], [7.736, 5.262, 10.103], [6.799, 6.467, 12.323], [10.499, 6.681, 6.009], [5.989, 3.708, 5.287], [4.631, 3.853, 11.475], [0.418, 6.695, 10.828], [3.377, 1.341, 7.227], [0.256, 7.123, 13.48], [1.363, 6.176, 6.749], [7.439, 7.955, 12.68], [5.959, 2.256, 6.037], [2.864, 8.777, 13.096], [1.162, 3.162, 7.113], [6.44, 9.789, 6.995], [9.173, 5.396, 12.323], [1.748, 6.584, 9.929], [8.818, 7.946, 11.763], [8.837, 1.728, 7.257], [5.156, 6.067, 5.917], [8.263, 9.516, 8.813], [6.666, 4.734, 7.657], [5.213, 7.354, 9.115], [1.596, 2.409, 12.655], [4.788, 8.552, 5.37], [5.486, 3.76, 14.088], [2.564, 5.258, 10.342], [4.737, 2.256, 7.137], [6.57, 0.459, 10.276], [1.644, 3.34, 8.668], [6.424, 5.077, 6.063], [5.622, 9.833, 10.96], [6.387, 9.14, 12.229], [4.018, 10.163, 11.387], [0.237, 1.525, 12.441], [8.926, 6.031, 7.927], [8.643, 1.626, 8.865], [3.774, 10.405, 6.643], [5.654, 3.184, 12.564], [7.652, 5.201, 11.713], [4.245, 7.67, 7.874], [7.83, 5.786, 5.562], [5.31, 8.719, 9.896], [1.404, 4.589, 6.426], [0.181, 3.082, 15.991], [9.943, 6.826, 12.082], [8.938, 6.659, 6.417], [8.978, 0.225, 6.645], [9.066, 0.115, 11.039], [2.813, 1.052, 8.724], [2.613, 1.639, 13.588], [1.882, 2.064, 9.632], [0.525, 1.214, 9.803], [3.986, 5.294, 11.132], [7.114, 3.746, 12.093], [8.029, 9.513, 7.203], [7.6, 9.56, 20.848], [9.359, 1.325, 24.142], [4.111, 9.158, 23.041], [0.612, 7.719, 24.565], [5.86, 1.323, 24.142], [9.488, 5.228, 20.384], [9.359, 6.574, 24.141], [4.396, 9.255, 21.025], [2.361, 8.042, 22.748], [7.609, 9.161, 23.044], [2.36, 6.571, 24.138], [4.072, 6.54, 20.414], [0.607, 5.279, 24.508], [0.61, 3.908, 23.039], [7.866, 8.383, 19.188], [7.605, 5.281, 24.514], [2.381, 2.159, 20.398], [9.739, 9.451, 19.313], [7.611, 2.473, 24.568], [5.426, 9.137, 14.824], [5.86, 2.794, 22.753], [0.956, 7.866, 16.6], [7.611, 7.723, 24.569], [4.109, 7.72, 24.567], [7.609, 3.911, 23.042], [3.904, 6.737, 17.682], [4.104, 8.382, 19.267], [5.71, 0.453, 20.611], [9.017, 4.586, 18.582], [2.36, 2.791, 22.747], [4.108, 2.47, 24.567], [5.826, 2.808, 15.743], [7.605, 0.032, 24.517], [9.348, 0.072, 22.557], [3.506, 3.918, 20.766], [4.101, 6.785, 15.179], [0.612, 2.47, 24.566], [2.356, 0.067, 22.556], [2.367, 5.5, 20.426], [7.606, 4.268, 20.892], [6.052, 7.648, 19.274], [4.179, 0.828, 17.568], [4.125, 1.48, 20.922], [8.994, 7.343, 17.782], [4.516, 1.216, 15.648], [0.611, 9.158, 23.04], [9.359, 8.046, 22.753], [5.855, 0.071, 22.557], [0.607, 0.029, 24.51], [4.11, 3.909, 23.04], [2.357, 5.317, 22.555], [8.874, 1.427, 18.214], [7.45, 1.582, 20.405], [5.86, 6.572, 24.141], [5.854, 5.32, 22.555], [6.168, 5.93, 20.4], [5.666, 2.084, 17.89], [2.164, 8.645, 19.274], [4.11, 0.029, 24.512], [7.331, 3.794, 16.612], [5.861, 8.044, 22.753], [7.372, 1.262, 15.625], [9.348, 5.321, 22.556], [7.936, 5.583, 17.137], [9.238, 0.591, 20.405], [9.36, 2.796, 22.753], [2.36, 1.322, 24.14], [0.51, 8.051, 18.447], [4.11, 5.278, 24.511], [2.248, 4.774, 18.435], [0.711, 4.11, 20.915], [0.529, 6.51, 19.843], [4.08, 9.146, 17.072], [8.111, 6.778, 20.427], [7.357, 9.655, 17.537], [2.423, 6.785, 13.828], [5.529, 1.59, 12.705], [8.365, 0.411, 16.792], [3.111, 5.289, 16.959], [3.702, 6.057, 12.493], [7.32, 3.114, 18.854], [2.682, 1.648, 18.531], [9.322, 5.594, 15.577], [1.216, 9.829, 11.39], [9.646, 10.019, 16.013], [5.076, 7.974, 16.031], [10.167, 4.035, 14.696], [6.549, 7.059, 16.536], [9.703, 7.794, 15.315], [4.296, 4.059, 16.564], [1.045, 3.827, 13.355], [5.163, 10.17, 18.892], [7.942, 8.096, 14.187], [1.94, 5.41, 15.641], [0.506, 1.337, 20.609], [8.854, 3.173, 14.132], [4.181, 0.312, 13.656], [6.373, 5.082, 18.687]]}, "notes_on_the_results": {"known_limit": "Where our DFT code holds a lanthanide's 4f shell in the core, it uses pslibrary's PAW files with an added f projector. That projector was set by agreement with VASP, so a repeat in VASP isn't wholly independent. "}, "run_times": ["melt and quench of 2 cells with the learned potential PET-MAD, 64 runs (170 atoms): 2,460 to 6,256 s each on 4 vCPUs (AMD EPYC, Intel Xeon).", "r²SCAN relaxation in our DFT code, 127 runs (170 atoms): 142 to 1,276 s each on 16 vCPUs (AMD EPYC, Intel Xeon).", "HSE06 single point in our DFT code, 4 runs (170 atoms): 620 to 1,234 s each on 16 vCPUs (AMD EPYC, Intel Xeon)."]}